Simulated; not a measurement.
{"material": "amorphous SiO₂/largely crystalline HfO₂ with an oxide layer of 50% Li and 50% Sc", "family": "dipole layers between amorphous silica and largely crystalline hafnia", "design": {"dopant": "Sc", "codopant": "Li", "share": 50}, "added_cations_1e14_per_cm2": {"Li": 3.63, "Sc": 3.63}, "method": "Learned potentials made this structure. NEP89 quenched the two films, and PET-MAD relaxed them, and then, with every mass set to 25 u, melted the middle of the stack at 5000 K, held it at 3200 K for 4.5 ps, cooled it to 1400 K in 9 ps and then to 100 K, and relaxed it. r²SCAN at 500 eV (PAW, Γ point, dipole correction) then relaxed it for up to 12 steps, towards 0.12 eV/Å. Atoms tagged 0 stayed where the potentials put them, and those tagged 2 moved as one body. The undoped stacks' and crystalline oxides' values were calculated beforehand in the DFT code, with the same PAW files. A threshold shift is the vacuum step of a blank, which is the same stack with a layer of HfO₂, less this stack's.", "check_against_measurements": "This method missed its check: for six elements, differences between mean shifts were 0.32 V off, where 0.25 was allowed and predicting no change gives 0.44. That supports a large change's direction, and not its size. The other quantities are unchecked. No measured shift was compared for Li. Measured with Sc alone, in other stacks: −0.05 V for a whole film of its oxide, with fixed charge taken out (Adachi et al., ECS Transactions 11(4), 157, 2007).", "limits": "There is no silicon channel, gate metal or fixed charge, and the layer was put at the interface by hand. The potentials have no explicit long-range electrostatics. PET-MAD's energies favour large dipoles more than r²SCAN's do, so it probably exaggerates differences between layers. The slab's free faces can set its gap. The melt's height is fixed by an assumed volume for each oxide, which the added thickness mostly repeats.", "note": "This is one small glass. Its step scatters from glass to glass by 0.6 to 1.2 V, depending on the layer, so only the mean of many is a prediction. A state's shares are as the DFT code divides it among the atoms, and another division would give other shares.", "zero_of_the_shifts": "The blank only adds HfO₂ to HfO₂, which should shift nothing, yet its vacuum step lies 0.26 ± 0.05 V from that of the stack with no layer, for an unknown cause. So the zero of these shifts is unsure by about that much, and those from the blank were mostly more negative than the measured ones.", "threshold_shift_of_all_cells_V": {"mean": -0.654, "standard_error": 0.082, "cells": 128, "mean_from_the_stack_with_no_layer": -0.389}, "r2SCAN": {"vacuum_step_hafnia_less_silica_eV": 0.152, "slab_gap_eV": 3.899, "highest_filled_state_shares": {"O": 0.94, "Si": 0.0, "Hf": 0.05, "Li": 0.01, "Sc": 0.0}, "lowest_empty_state_shares": {"O": 0.67, "Si": 0.27, "Hf": 0.02, "Li": 0.03, "Sc": 0.02}, "threshold_shift_V": -1.179, "largest_force_left_eV_per_angstrom": 0.06, "dopants": {"Li": {"effective_coordination_number": 3.22, "oxygen_bond_angstrom": 1.991, "share_of_its_oxygens_on_Si": 0.54, "share_of_its_oxygens_on_Hf": 0.54}, "Sc": {"effective_coordination_number": 4.72, "oxygen_bond_angstrom": 2.069, "share_of_its_oxygens_on_Si": 0.25, "share_of_its_oxygens_on_Hf": 0.88}}, "Si_O_Si_bridges": 44, "oxygens_on_one_Si": 8, "O_O_bonds": 0}, "structure_from_the_learned_potentials": {"cell_angstrom": [10.5, 10.5, 28.0], "elements": "O Si O Si O O O O O O Si O Si O O O O Si O Si O O O Si O O Si O O O O Si Si Si O O Si O Si O O O O O O O Si Si Si O Si O Si Si O Si O O O O Si O Si Si O O O O O O Si O O Hf O O O O O O O Hf O O Hf O O Hf Hf Hf Hf O O O O O Hf O O O O O Hf O Hf Hf Hf O Hf O Hf Hf O O O Hf O Hf Hf O O O O Hf O O O O O O Hf O O Hf O O Hf O O Hf Hf O O O Li Sc Sc O Li Li Sc O O O O Li Sc O O O", "tags": "1000110001011011010110111001100111110001110011100010011110000100000001001121121222111222111222112121122121211221121121122122122221122211211222111111111111111111", "positions_angstrom": [[1.254, 3.244, 10.158], [8.499, 0.38, 6.423], [6.005, 5.307, 8.015], [9.253, 5.872, 6.958], [6.734, 2.548, 12.569], [6.881, 3.64, 10.039], [2.183, 1.842, 8.203], [8.112, 10.235, 7.866], [0.698, 2.908, 6.283], [6.271, 8.805, 8.91], [9.8, 2.844, 7.13], [9.776, 6.129, 10.694], [1.003, 1.892, 9.321], [5.594, 0.103, 7.396], [2.964, 4.086, 12.022], [9.658, 0.694, 12.653], [1.512, 9.627, 7.872], [6.636, 8.032, 10.247], [10.091, 1.973, 8.467], [8.694, 6.921, 9.815], [4.357, 4.011, 9.74], [7.318, 10.379, 5.411], [6.921, 0.706, 9.891], [4.121, 4.782, 11.148], [7.972, 1.869, 14.972], [7.854, 5.862, 6.125], [1.434, 7.113, 6.108], [1.352, 9.813, 12.623], [2.924, 8.498, 9.828], [1.994, 0.681, 5.843], [9.397, 4.352, 7.496], [2.416, 9.05, 13.6], [0.658, 0.65, 12.071], [1.522, 3.435, 11.749], [1.824, 8.114, 14.809], [5.349, 8.175, 11.198], [5.011, 2.874, 6.208], [5.503, 6.865, 5.907], [4.252, 7.87, 5.915], [7.116, 6.469, 10.027], [3.146, 8.091, 12.507], [0.631, 0.694, 10.385], [9.069, 6.907, 8.221], [4.816, 9.271, 5.199], [8.286, 8.414, 10.549], [3.634, 6.246, 10.745], [6.864, 3.923, 11.659], [2.5, 8.381, 8.264], [2.096, 2.129, 6.599], [8.59, 2.023, 6.4], [3.754, 7.809, 11.064], [5.71, 4.23, 5.627], [5.738, 3.947, 8.891], [9.645, 5.403, 12.169], [8.198, 4.668, 12.156], [6.602, 2.491, 14.254], [0.318, 4.303, 12.339], [1.685, 7.072, 7.728], [0.053, 6.23, 5.99], [9.991, 10.393, 6.117], [1.025, 9.971, 6.342], [5.517, 4.793, 11.98], [6.66, 10.376, 8.578], [6.28, 5.552, 6.414], [3.852, 8.416, 7.382], [5.303, 1.534, 5.326], [3.381, 3.003, 6.174], [5.571, 2.79, 7.752], [1.128, 8.597, 5.514], [1.581, 1.962, 12.414], [5.718, 0.02, 5.773], [2.946, 6.941, 5.423], [4.455, 2.647, 18.187], [9.602, 0.621, 14.796], [6.328, 9.198, 20.981], [8.017, 6.869, 15.603], [5.172, 7.878, 14.685], [6.326, 3.952, 20.982], [9.984, 8.26, 17.089], [8.079, 3.626, 22.793], [8.078, 8.877, 22.794], [4.576, 5.066, 21.276], [2.621, 3.186, 16.325], [1.07, 0.041, 19.115], [9.728, 1.56, 18.573], [9.827, 9.2, 20.977], [1.085, 1.183, 22.74], [8.077, 10.315, 21.267], [1.044, 4.058, 17.334], [3.045, 1.337, 18.692], [9.832, 7.246, 15.197], [9.83, 1.225, 20.786], [4.579, 1.183, 22.74], [2.824, 3.953, 20.983], [3.495, 10.127, 14.222], [10.341, 5.76, 16.769], [4.579, 10.314, 21.268], [4.432, 0.076, 19.209], [1.075, 3.624, 22.801], [8.356, 10.411, 19.095], [6.744, 3.991, 14.844], [6.328, 6.476, 20.791], [2.827, 7.73, 22.372], [8.249, 5.267, 19.096], [2.827, 2.477, 22.368], [4.297, 4.357, 17.135], [9.828, 2.479, 22.368], [6.382, 4.692, 17.238], [1.215, 9.369, 17.558], [1.073, 8.877, 22.795], [1.077, 5.064, 21.275], [9.782, 6.635, 18.595], [2.63, 5.585, 17.166], [2.83, 1.23, 20.78], [1.006, 5.3, 19.105], [2.609, 6.734, 18.788], [4.573, 3.624, 22.796], [6.44, 6.232, 18.625], [5.657, 9.849, 14.593], [9.83, 3.949, 20.981], [8.07, 1.187, 22.738], [2.896, 8.226, 17.454], [1.084, 6.436, 22.744], [1.076, 10.316, 21.267], [6.778, 9.911, 16.24], [2.832, 6.48, 20.788], [2.826, 9.204, 20.986], [9.827, 6.475, 20.791], [8.079, 6.435, 22.746], [0.948, 7.86, 19.021], [8.205, 9.374, 17.442], [6.326, 1.226, 20.782], [4.579, 8.873, 22.794], [6.328, 7.727, 22.372], [9.818, 0.254, 16.939], [7.906, 7.692, 18.512], [9.828, 7.732, 22.37], [5.365, 6.991, 17.123], [4.473, 5.44, 19.086], [6.325, 2.478, 22.366], [8.079, 5.065, 21.273], [4.578, 6.433, 22.75], [7.879, 2.282, 18.237], [6.84, 10.014, 13.126], [8.53, 9.286, 12.789], [6.218, 6.065, 15.355], [2.802, 1.412, 15.269], [5.306, 1.586, 14.673], [6.734, 0.763, 11.739], [8.871, 0.645, 9.598], [7.937, 3.398, 16.679], [2.557, 0.377, 16.938], [9.895, 3.033, 16.861], [4.342, 5.319, 15.325], [0.949, 1.131, 14.826], [6.084, 1.593, 18.933], [3.633, 7.188, 15.797], [9.806, 6.447, 13.358], [9.418, 9.161, 14.608], [1.128, 2.58, 18.699]]}, "structure_after_r2SCAN": {"cell_angstrom": [10.5, 10.5, 28.0], "elements": "O Si O Si O O O O O O Si O Si O O O O Si O Si O O O Si O O Si O O O O Si Si Si O O Si O Si O O O O O O O Si Si Si O Si O Si Si O Si O O O O Si O Si Si O O O O O O Si O O Hf O O O O O O O Hf O O Hf O O Hf Hf Hf Hf O O O O O Hf O O O O O Hf O Hf Hf Hf O Hf O Hf Hf O O O Hf O Hf Hf O O O O Hf O O O O O O Hf O O Hf O O Hf O O Hf Hf O O O Li Sc Sc O Li Li Sc O O O O Li Sc O O O", "tags": "1000110001011011010110111001100111110001110011100010011110000100000001001121121222111222111222112121122121211221121121122122122221122211211222111111111111111111", "positions_angstrom": [[1.264, 3.269, 10.131], [8.499, 0.38, 6.423], [6.005, 5.307, 8.015], [9.253, 5.872, 6.958], [6.592, 2.593, 12.434], [6.907, 3.676, 9.997], [2.183, 1.842, 8.203], [8.112, 10.235, 7.866], [0.698, 2.908, 6.283], [6.242, 8.833, 8.959], [9.8, 2.844, 7.13], [9.763, 6.069, 10.608], [1.005, 1.909, 9.31], [5.594, 0.103, 7.396], [3.003, 4.027, 12.012], [9.494, 0.824, 12.428], [1.512, 9.627, 7.872], [6.592, 8.008, 10.27], [10.091, 1.973, 8.467], [8.669, 6.916, 9.807], [4.355, 4.009, 9.727], [7.318, 10.379, 5.411], [6.905, 0.777, 9.838], [4.107, 4.793, 11.127], [7.733, 1.976, 14.826], [7.854, 5.862, 6.125], [1.434, 7.113, 6.108], [1.124, 9.784, 12.476], [2.918, 8.508, 9.812], [1.994, 0.681, 5.843], [9.397, 4.352, 7.496], [2.203, 9.095, 13.469], [0.541, 0.696, 12.01], [1.54, 3.428, 11.726], [1.585, 8.219, 14.692], [5.283, 8.085, 11.201], [5.011, 2.874, 6.208], [5.503, 6.865, 5.907], [4.252, 7.87, 5.915], [7.092, 6.462, 9.998], [2.976, 8.09, 12.441], [0.627, 0.709, 10.333], [9.069, 6.907, 8.221], [4.816, 9.271, 5.199], [8.248, 8.389, 10.573], [3.516, 6.218, 10.723], [6.851, 3.982, 11.608], [2.5, 8.381, 8.264], [2.096, 2.129, 6.599], [8.59, 2.023, 6.4], [3.678, 7.776, 11.058], [5.71, 4.23, 5.627], [5.738, 3.947, 8.891], [9.661, 5.388, 12.103], [8.22, 4.638, 12.125], [6.371, 2.565, 14.105], [0.34, 4.302, 12.314], [1.685, 7.072, 7.728], [0.053, 6.23, 5.99], [9.991, 10.393, 6.117], [1.025, 9.971, 6.342], [5.533, 4.913, 11.894], [6.66, 10.376, 8.578], [6.28, 5.552, 6.414], [3.852, 8.416, 7.382], [5.303, 1.534, 5.326], [3.381, 3.003, 6.174], [5.571, 2.79, 7.752], [1.128, 8.597, 5.514], [1.568, 1.941, 12.361], [5.718, 0.02, 5.773], [2.946, 6.941, 5.423], [4.184, 2.75, 17.907], [9.329, 0.698, 14.603], [6.041, 9.33, 20.716], [7.793, 6.887, 15.245], [4.945, 7.976, 14.445], [6.039, 4.083, 20.718], [9.692, 8.375, 16.86], [7.792, 3.757, 22.528], [7.791, 9.009, 22.529], [4.289, 5.198, 21.011], [2.349, 3.295, 16.032], [0.784, 0.17, 18.843], [9.488, 1.69, 18.328], [9.54, 9.332, 20.713], [0.798, 1.315, 22.476], [7.79, 10.446, 21.003], [0.791, 4.17, 17.071], [2.782, 1.436, 18.434], [9.61, 7.344, 15.005], [9.543, 1.357, 20.522], [4.292, 1.315, 22.475], [2.538, 4.085, 20.718], [3.27, 10.208, 14.018], [10.069, 5.872, 16.534], [4.292, 10.445, 21.004], [4.156, 0.182, 18.938], [0.788, 3.755, 22.536], [8.07, 10.564, 18.848], [6.477, 4.082, 14.626], [6.04, 6.608, 20.526], [2.54, 7.861, 22.108], [7.971, 5.384, 18.811], [2.54, 2.608, 22.103], [4.035, 4.46, 16.881], [9.541, 2.611, 22.104], [6.1, 4.823, 16.981], [0.956, 9.468, 17.305], [0.786, 9.008, 22.53], [0.79, 5.196, 21.01], [9.506, 6.759, 18.356], [2.372, 5.704, 16.896], [2.543, 1.361, 20.516], [0.729, 5.422, 18.841], [2.328, 6.838, 18.536], [4.286, 3.755, 22.532], [6.162, 6.353, 18.374], [5.437, 9.934, 14.369], [9.544, 4.08, 20.717], [7.783, 1.318, 22.473], [2.65, 8.34, 17.247], [0.796, 6.568, 22.48], [0.789, 10.448, 21.003], [6.539, 10.025, 15.998], [2.545, 6.611, 20.524], [2.539, 9.336, 20.721], [9.54, 6.607, 20.526], [7.792, 6.567, 22.481], [0.672, 7.981, 18.76], [7.936, 9.509, 17.236], [6.039, 1.358, 20.517], [4.292, 9.005, 22.529], [6.041, 7.859, 22.108], [9.546, 0.362, 16.695], [7.622, 7.81, 18.25], [9.541, 7.863, 22.105], [5.12, 7.124, 16.863], [4.192, 5.559, 18.814], [6.038, 2.61, 22.101], [7.792, 5.197, 21.008], [4.291, 6.565, 22.485], [7.651, 2.448, 18.007], [6.666, 10.081, 12.932], [8.38, 9.382, 12.564], [5.962, 6.164, 15.087], [2.539, 1.51, 15.02], [5.065, 1.659, 14.452], [6.581, 0.864, 11.624], [8.844, 0.761, 9.686], [7.719, 3.586, 16.477], [2.288, 0.481, 16.686], [9.661, 3.141, 16.591], [4.089, 5.427, 15.071], [0.683, 1.148, 14.597], [5.845, 1.728, 18.668], [3.412, 7.293, 15.608], [9.826, 6.494, 13.212], [9.194, 9.25, 14.363], [0.877, 2.714, 18.442]]}, "run_times": ["melt and quench of 2 cells with the learned potential PET-MAD, 64 runs (160 atoms): 2,253 to 5,041 s each on 4 vCPUs (AMD EPYC, Intel Xeon).", "r²SCAN relaxation, 128 runs (160 atoms): 98 to 742 s each on 16 vCPUs (AMD EPYC, Intel Xeon).", "HSE06 single point, 4 runs (160 atoms): 437 to 565 s each on 16 vCPUs (AMD EPYC)."]}